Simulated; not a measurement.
{"formula": "AgNi(SO4)2", "space_group": "C2/m", "property": "orbital make-up of the electronic states", "method": {"name": "r²SCAN+U (U = 2.4 eV on Ni), with Löwdin's projections of the states", "program": "our DFT code", "known_error": "In our tests on eleven compounds of Cr to Ni, VASP's U, which acts on other orbitals than our DFT code's, gave the d states 1 to 9 points more of the valence edge, in one made the lowest empty state another band's, and moved the d states' centre up by up to 0.4 eV and the anion's p down by up to 0.6 in the five where those were compared, while another choice of orbitals often changes a share by 10 to 60% of itself."}, "notes": ["Our DFT code projects the states on free atoms' orbitals, made orthogonal by Löwdin's method, and our own script averages over energy, so counts and shares are approximate.", "A shell's centre is the mean energy of the middle 80% of its filled states, over all its element's atoms, and its marks are the means around their 10% and 90% points. Its count includes its share of the bonds, so a formally empty shell has one too.", "What a shell has below the lowest energy that is counted, as in the 2s bands of N, O and F, is left out, so its count can be short.", "Energies are from the valence-band top, and states are counted down to −12 eV. A shell may have gaps between its marks, so its centre is a mean and needn't be a level. Weight in a distant band can pull a mark far out, and the centre too.", "The U lowers the filled states of the shell that it acts on and raises the empty ones, so these figures depend on its size.", "The shares of the highest filled and the lowest empty state are means over any states that are degenerate with them. Those within 0.3 eV can differ, since a flatter band nearby can outweigh that state.", "The rest of the states lies in shells that aren't named, such as most elements' outer s, or in no orbital, as between the atoms. Most metals' empty p shells aren't projected on, so their neighbours' counts and shares take in part of that weight.", "The remaining notes are on the crystal's structure and ground state.", "r²SCAN+U can choose the wrong magnetic order, or give one to a crystal that really has none."], "caution": "The crystal's structure or ground state is in some doubt; see the notes after the results.", "structure": {"cell": {"a": 8.042, "b": 5.249, "c": 6.852, "beta": 93.12}, "sites": [["Ag", "2a", 0, 0, 0], ["Ni", "2c", 0, 0, 0.5], ["S", "4i", 0.3484, 0, 0.272], ["O", "4i", 0.2405, 0, 0.4352], ["O", "4i", 0.2583, 0, 0.0776], ["O", "8j", 0.0428, 0.2691, 0.7188]], "relaxed_in": "r²SCAN+U (U = 2.4 eV on Ni)", "starting_structure": "a calculated one, made by putting other elements into a structure from the Materials Project or the Crystallography Open Database and relaxing it with the learned potential PET-OMat"}, "values": {"filled_shells": {"Ag 4d": {"electrons_per_atom": 9.4, "centre_eV": -2.64, "lower_mark_eV": -4.8, "upper_mark_eV": -1.0}, "Ni 3d": {"electrons_per_atom": 8.2, "centre_eV": -2.85, "lower_mark_eV": -5.5, "upper_mark_eV": -1.2}, "S 3p": {"electrons_per_atom": 1.2, "centre_eV": -6.84, "lower_mark_eV": -7.8, "upper_mark_eV": -3.5}, "O 2p": {"electrons_per_atom": 4.9, "centre_eV": -3.68, "lower_mark_eV": -7.8, "upper_mark_eV": -0.9}}, "shares_within_0.3_eV_of_the_valence_band_top_percent": {"O 2p": 70, "Ag 4d": 23, "Ni 3d": 5, "the rest": 2}, "shares_within_0.3_eV_of_the_conduction_band_bottom_percent": {"Ag 4d": 47, "O 2p": 44, "Ni 3d": 2, "S 3p": 1, "the rest": 6}, "shares_of_the_highest_filled_state_percent": {"O 2p": 76, "Ag 4d": 17, "Ni 3d": 5, "the rest": 1}, "shares_of_the_lowest_empty_state_percent": {"Ag 4d": 53, "O 2p": 36, "S 3p": 2, "the rest": 9}}, "ground_state": {"method": "r²SCAN+U", "program": "our DFT code", "energy_above_hull_meV_per_atom": 7, "magnetic_order": "antiferromagnetic"}, "notes_on_the_results": {"notes": ["The remaining notes are on the crystal's structure and ground state.", "The crystal lies 7 meV per atom above another structure of this formula, one from our own calculations in space group P-1.", "The electrons with a U may settle in several states, and this is the lowest that a search found in this cell.", "The crystal has moments on Ag, which has no U, and in our tests on such compounds so narrow a gap in r²SCAN+U was typically a seventh of HSE06's."]}, "run_times": {"this_property": ["Our DFT code, r²SCAN+U single point with density of states (24 atoms, 120 k-points, 616-point k-mesh for the density of states, spin-polarised): 57 s on 16 vCPUs (AMD EPYC)."]}}